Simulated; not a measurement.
{"formula": "BaMn2Sn2", "space_group": "I4/mmm", "property": "surface energy and work function", "of": {"face": "(0 0 1)", "termination": "half a plane of Ba, with Sn at 1.49 Å beneath it as cut"}, "method": {"name": "r²SCAN on a slab", "program": "dft", "known_error": "In our r²SCAN tests on four faces of Fe and Ni, work functions were 0.25 to 1.0 eV too low, and Fe's mean surface energy matched measurement; other magnets' are untested."}, "notes": ["The slab was started in the crystal's magnetic order, and no other was tried at the face.", "The surface stress is rough: in our test on one face of a metal, it went from 0.8 to 1.9 N/m with the mesh and the thickness.", "The moments are sizes, for each element's outermost atoms, however deep those lie. Each is within a sphere whose radius is about 0.4 of its atom's shortest bond, so a change in that bond at the face changes the value by that alone.", "The cut leaves half of one plane on each side, and a face that ends in a whole plane can have very different values.", "The cut breaks 17.7 Ba–Mn (3.78 Å), 17.7 Ba–Sn (3.68 Å) and 4.4 Sn–Sn (2.98 Å) bonds per nm², for the two new faces together.", "The slab is bare and stoichiometric. A learned potential (PET-OMat) chose its cut and starting positions, from which r²SCAN relaxed it. A reconstruction may have been missed, and no other thickness was tried.", "The values leave out spin–orbit coupling.", "The remaining notes are on the crystal's structure and ground state.", "r²SCAN can give a metal moments that are too large, or that the real one lacks, and can choose the wrong order.", "r²SCAN's large moments on Mn made several metals' volumes over 5% too large in our tests."], "values": {"surface_energy_J_per_m2": 0.8, "work_function_eV": 2.17, "tensile_surface_stress_averaged_over_directions_N_per_m": 0.2, "outer_atoms_move_out_from_slab_middle_A": {"Ba": -0.35}, "moment_within_spheres_of_topmost_atoms_μB": {"Mn": 4.12}, "their_moment_within_spheres_in_the_crystal_μB": {"Mn": 4.15}}, "structure": {"cell": {"a": 4.752, "c": 11.771}, "sites": [["Ba", "2a", 0, 0, 0], ["Mn", "4d", 0, 0.5, 0.25], ["Sn", "4e", 0, 0, 0.3735]], "relaxed_in": "r²SCAN", "starting_structure": "a calculated one from the Materials Project", "slab": {"atoms": 20, "thickness_A": 11.8, "surface_cell": {"a": 6.72, "b": 6.72, "gamma": 90.0}}}, "ground_state": {"method": "r²SCAN", "program": "dft", "energy_above_hull_meV_per_atom": 0, "magnetic_order": "antiferromagnetic"}, "run_times": {"this_property": ["The learned potential PET-OMat, first guess at the structure, which DFT may not use (5 atoms): 8 s on 4 vCPUs (AMD EPYC).", "The learned potential PET-OMat, screening and relaxations of candidate slabs, 3 runs (at most 96 atoms): from 32 s (1 face) to 7.3 min (13 faces) on 16 vCPUs (AMD EPYC), summing to 9.0 min.", "r²SCAN relaxation in a fixed cell, 4 runs (spin-polarised, cell with vacuum): from 71 s (20 atoms, 36 k-points, 5 steps) to 2.4 min (30 atoms, 24 k-points, 5 steps) on 16 vCPUs (AMD EPYC), summing to 6.6 min.", "r²SCAN single point, 8 runs (spin-polarised): from 50 s (20 atoms, 81 k-points, cell with vacuum) to 2.6 min (30 atoms, 48 k-points, cell with vacuum) on 16 vCPUs, summing to 12 min.", "r²SCAN single point with band energies (30 atoms, 48 k-points, bands at 17 k-points, spin-polarised, cell with vacuum): 3.2 min on 16 vCPUs (AMD EPYC).", "Together these used 8.2 vCPU-hours.", "These runs were for 4 cuts of its faces together."]}}